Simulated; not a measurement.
{"formula": "Ag2FeAlO4", "space_group": "P-3m1", "property": "electric field gradients and quadrupole couplings", "method": {"name": "r²SCAN+U (U = 2.5 eV on Fe)", "program": "dft", "known_error": "In our tests on 74 crystals, none a known magnet or with a U, 83 quadrupole couplings lay typically 10% from the measured ones, but small ones can be far off, and in four salts with nearly degenerate d orbitals Fe's Mössbauer splittings were mostly 1.6 to 3 times too large."}, "notes": ["The gradients are for atoms at rest. Vzz is the tensor's principal value of largest size. A coupling is the size of eQVzz/h, for the isotope's tabulated quadrupole moment Q (Stone, IAEA, INDC(NDS)-0833, 2021). A site's number counts its element's sites in the structure's order.", "The remaining notes are on the crystal's structure and ground state.", "In our tests on oxides, the gap in r²SCAN with a U missed measured ones by 0.5 eV on average, and was about as often too wide as too narrow.", "r²SCAN+U can choose the wrong magnetic order, or give one to a crystal that really has none."], "values": {"sites": {"Ag": {"Vzz_1e21_V_per_m2": -17.4, "asymmetry": 0.0}, "Fe": {"Vzz_1e21_V_per_m2": 2.01, "asymmetry": 0.04}, "Al": {"Vzz_1e21_V_per_m2": 1.4, "asymmetry": 0.02, "Vzz_axis": "along c", "isotope": "27Al", "quadrupole_coupling_size_MHz": 4.96, "highest_NQR_line_MHz": 1.49}, "O1": {"Vzz_1e21_V_per_m2": 4.96, "asymmetry": 0.0, "isotope": "17O", "quadrupole_coupling_size_MHz": 3.07, "highest_NQR_line_MHz": 0.92}, "O2": {"Vzz_1e21_V_per_m2": 3.2, "asymmetry": 0.01, "isotope": "17O", "quadrupole_coupling_size_MHz": 1.98, "highest_NQR_line_MHz": 0.594}}}, "structure": {"cell": {"a": 2.955, "c": 12.394}, "sites": [["Ag", "2d", "1/3", "2/3", 0.2543], ["Fe", "1a", 0, 0, 0], ["Al", "1b", 0, 0, 0.5], ["O", "2d", "1/3", "2/3", 0.0857], ["O", "2d", "1/3", "2/3", 0.4245]], "relaxed_in": "r²SCAN+U (U = 2.5 eV on Fe)", "starting_structure": "a calculated one from the Open Quantum Materials Database"}, "ground_state": {"method": "r²SCAN+U", "program": "dft", "energy_above_hull_meV_per_atom": 18, "magnetic_order": "antiferromagnetic"}, "notes_on_the_results": {"notes": ["By Löwdin's projections, Al's p orbital along the axis of Vzz holds 0.44 electrons, and the two across it 0.42 each on average. These counts move charge from anions to cations, so they compare only between sites with like neighbours, and to about 0.03 electron. In our tests an imbalance of under 0.2 electron followed the gradient poorly.", "The gradients are those of the magnetic state, whose order, uneven filling of the orbitals or slight distortion can give a site a gradient or an asymmetry that the structure's symmetry forbids. Where it makes a site's atoms differ, the largest is given. Vzz runs from +4.70 to +4.96 at O1. An NQR line leaves out the hyperfine field of that order, which would split it."]}, "run_times": {"this_property": ["r²SCAN+U single point with electric field gradients (32 atoms, 192 k-points, spin-polarised): 1.9 min on 16 vCPUs (AMD EPYC).", "r²SCAN+U single point (32 atoms, 192 k-points, spin-polarised): 5.3 min on 16 vCPUs (Intel Xeon).", "Together these used 1.9 vCPU-hours."]}}